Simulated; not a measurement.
{"material": "amorphous SiO₂/largely crystalline HfO₂ with an oxide layer of Ba, at 3.6×10¹⁴ cations/cm²", "family": "thinner and thicker dipole layers between amorphous silica and largely crystalline hafnia", "design": {"dopant": "Ba", "codopant": null, "share": 50, "cations": 4}, "added_cations_1e14_per_cm2": {"Ba": 3.63}, "method": "Learned potentials made this structure. NEP89 quenched the two films, and PET-MAD relaxed them, and then, with every mass set to 25 u, melted the middle of the stack at 5000 K, held it at 3200 K for 4.5 ps, cooled it to 1400 K in 9 ps and then to 100 K, and relaxed it. r²SCAN at 500 eV (PAW, Γ point, dipole correction) then relaxed it for up to 12 steps, towards 0.12 eV/Å. Atoms tagged 0 stayed where the potentials put them, and those tagged 2 moved as one body. The undoped stacks' and crystalline oxides' values were calculated beforehand in the DFT code, with the same PAW files. A threshold shift is the vacuum step of a blank, which is the same stack with a layer of HfO₂, less this stack's. The blank's layer has as many cations as this one. What HSE06 adds to the blank is taken from a blank with eight. No cell was tested for whether bonds still join the silica to the hafnia.", "check_against_measurements": "At this dose the method failed its check. With La, Al and Y, mean shifts from the blank were 0.165 V off, where predicting no shift gives 0.166, though the three came out in the measured order. From the stack with no layer, which wasn't the check's zero, they were 0.05 V off. The measured values were interpolated or scaled from other doses, and the other elements and quantities are unchecked at this one. No measured shift was compared for Ba.", "limits": "There is no silicon channel, gate metal or fixed charge, and the layer was put at the interface by hand. The potentials have no explicit long-range electrostatics. PET-MAD's energies favour large dipoles more than r²SCAN's do, so it probably exaggerates differences between layers. The slab's free faces can set its gap. The melt's height is fixed by an assumed volume for each oxide, which the added thickness mostly repeats.", "note": "This is one small glass. Its step scatters from glass to glass by 0.6 to 1.2 V, depending on the layer, so only the mean of many is a prediction. A state's shares are as the DFT code divides it among the atoms, and another division would give other shares.", "zero_of_the_shifts": "The blank only adds HfO₂ to HfO₂, which should shift nothing, yet its vacuum step lies 0.21 ± 0.05 V from that of the stack with no layer, for an unknown cause. So the zero of these shifts is unsure by about that much, and those from the blank were mostly more negative than the measured ones.", "threshold_shift_of_all_cells_V": {"mean": -0.871, "standard_error": 0.087, "cells": 127, "mean_from_the_stack_with_no_layer": -0.658}, "r2SCAN": {"vacuum_step_hafnia_less_silica_eV": -0.427, "slab_gap_eV": 4.007, "highest_filled_state_shares": {"O": 0.95, "Si": 0.0, "Hf": 0.05, "Ba": 0.0}, "lowest_empty_state_shares": {"O": 0.41, "Si": 0.0, "Hf": 0.56, "Ba": 0.02}, "threshold_shift_V": -0.496, "largest_force_left_eV_per_angstrom": 0.063, "dopants": {"Ba": {"effective_coordination_number": 5.67, "oxygen_bond_angstrom": 2.696, "share_of_its_oxygens_on_Si": 0.5, "share_of_its_oxygens_on_Hf": 0.65}}, "Si_O_Si_bridges": 43, "oxygens_on_one_Si": 10, "O_O_bonds": 0}, "structure_from_the_learned_potentials": {"cell_angstrom": [10.5, 10.5, 28.0], "elements": "O O Si Si Si O O O Si O O Si O O Si O Si O Si Si O O O O O Si O Si O O O O Si O Si Si O O Si O O O O Si O O O O O O Si O O Si O O O O O O Si O Si O Si Si O O O Si Si O O O O O O O Hf O O Hf O Hf O Hf Hf O Hf O Hf Hf O O Hf O O O Hf O O O O O O Hf O O Hf O O Hf O O Hf O Hf O Hf O Hf Hf Hf O Hf O Hf O O O Hf O O O O O O O O O Hf O O Hf Ba Ba Ba O Ba O O O", "tags": "11100011100110011011101000011110000000100010011110101111001111101011100022111121112122111221121122212221122111211111211112212211121212112211111211111111", "positions_angstrom": [[4.236, 1.193, 13.006], [0.146, 10.157, 12.794], [0.805, 6.152, 10.946], [5.177, 0.056, 6.747], [10.236, 8.836, 7.133], [8.065, 0.122, 8.446], [8.025, 4.296, 15.257], [1.236, 0.158, 10.408], [0.452, 7.011, 16.016], [1.141, 4.42, 7.526], [4.697, 5.555, 5.566], [1.484, 3.142, 11.536], [9.276, 0.568, 10.641], [2.021, 5.082, 5.162], [1.091, 3.98, 5.96], [3.658, 0.422, 10.03], [5.813, 0.79, 12.646], [6.965, 6.523, 6.71], [8.965, 9.905, 9.565], [4.772, 4.108, 9.2], [1.144, 6.297, 9.362], [5.476, 10.496, 8.31], [9.797, 6.725, 11.198], [4.266, 1.364, 6.348], [8.49, 2.088, 6.717], [3.159, 6.142, 5.692], [2.283, 10.496, 5.376], [5.133, 0.925, 9.629], [0.804, 4.586, 11.356], [2.063, 2.552, 10.146], [4.661, 6.045, 12.676], [9.384, 10.019, 6.337], [2.674, 8.983, 5.89], [4.204, 9.258, 6.468], [2.622, 1.268, 6.36], [8.585, 3.684, 6.374], [8.774, 4.814, 7.554], [2.877, 6.382, 7.279], [2.268, 1.039, 9.551], [6.706, 0.15, 6.141], [2.934, 7.616, 5.008], [1.292, 8.655, 6.722], [2.516, 3.208, 12.78], [8.154, 0.487, 6.868], [1.854, 2.555, 5.782], [8.268, 8.786, 10.517], [3.241, 4.658, 9.168], [4.598, 3.564, 14.3], [5.525, 4.744, 10.494], [9.471, 7.399, 6.94], [5.532, 6.147, 11.271], [7.084, 4.106, 5.783], [8.081, 6.658, 9.129], [0.133, 0.584, 11.521], [6.012, 0.818, 10.986], [4.48, 7.295, 10.696], [10.009, 3.853, 5.527], [5.543, 4.683, 7.93], [1.997, 6.867, 11.774], [7.074, 6.652, 11.535], [8.339, 7.18, 10.62], [3.614, 8.348, 13.206], [3.556, 2.444, 13.828], [2.164, 1.002, 7.92], [3.552, 7.233, 12.102], [2.068, 5.464, 8.343], [0.304, 2.14, 12.044], [4.972, 2.504, 9.213], [2.625, 1.809, 15.03], [8.352, 6.4, 7.572], [6.032, 5.204, 6.456], [10.206, 9.215, 8.714], [9.346, 3.3, 21.347], [1.841, 10.16, 20.728], [9.922, 1.758, 19.484], [7.778, 8.759, 19.292], [6.28, 9.864, 13.215], [4.481, 9.547, 15.995], [3.283, 8.56, 21.177], [0.751, 5.979, 14.876], [9.564, 3.654, 17.438], [8.848, 8.487, 17.504], [9.925, 8.644, 22.992], [5.93, 3.67, 20.17], [1.871, 1.565, 22.653], [3.052, 1.524, 20.99], [6.013, 0.194, 16.967], [4.963, 5.683, 19.917], [6.368, 3.072, 15.14], [4.1, 3.342, 21.143], [8.658, 1.381, 21.142], [0.715, 0.068, 18.81], [0.12, 8.558, 18.773], [6.782, 4.716, 21.888], [5.949, 10.382, 20.031], [2.189, 1.76, 19.177], [9.737, 6.994, 21.106], [7.184, 7.707, 22.918], [5.908, 6.58, 21.967], [2.204, 10.222, 17.379], [9.852, 10.135, 20.852], [1.476, 3.516, 20.854], [1.952, 8.612, 22.807], [6.666, 1.955, 20.758], [5.016, 1.795, 16.222], [0.598, 6.886, 22.567], [1.695, 6.776, 20.868], [4.532, 0.704, 18.573], [6.143, 7.288, 18.931], [2.417, 5.164, 19.056], [1.864, 4.991, 22.876], [3.17, 1.651, 17.221], [7.421, 6.882, 17.41], [4.715, 3.245, 18.633], [8.893, 1.698, 17.642], [5.45, 9.061, 18.333], [8.691, 5.204, 21.108], [2.498, 3.648, 17.107], [0.864, 3.434, 18.748], [9.94, 6.455, 17.254], [0.931, 6.745, 18.955], [2.995, 5.136, 21.168], [0.483, 3.348, 22.548], [4.599, 6.797, 17.423], [8.354, 8.503, 21.513], [9.867, 1.383, 22.835], [3.514, 8.576, 17.464], [10.306, 5.109, 19.511], [10.185, 8.403, 15.677], [7.351, 10.297, 21.511], [4.08, 4.816, 17.731], [9.888, 5.174, 22.888], [7.547, 4.427, 19.172], [5.368, 8.352, 20.73], [7.375, 6.75, 20.542], [2.878, 8.15, 19.299], [3.913, 6.727, 22.228], [4.279, 10.484, 21.415], [7.598, 1.62, 16.084], [7.398, 9.322, 16.287], [7.989, 4.961, 17.164], [7.248, 0.818, 18.569], [0.648, 1.816, 17.324], [0.659, 10.233, 22.441], [0.438, 3.591, 14.967], [2.02, 9.755, 14.43], [5.791, 7.732, 14.604], [1.838, 7.286, 16.953], [8.535, 10.377, 14.188], [9.626, 10.385, 17.455], [6.724, 1.919, 13.428], [5.976, 4.508, 16.732]]}, "structure_after_r2SCAN": {"cell_angstrom": [10.5, 10.5, 28.0], "elements": "O O Si Si Si O O O Si O O Si O O Si O Si O Si Si O O O O O Si O Si O O O O Si O Si Si O O Si O O O O Si O O O O O O Si O O Si O O O O O O Si O Si O Si Si O O O Si Si O O O O O O O Hf O O Hf O Hf O Hf Hf O Hf O Hf Hf O O Hf O O O Hf O O O O O O Hf O O Hf O O Hf O O Hf O Hf O Hf O Hf Hf Hf O Hf O Hf O O O Hf O O O O O O O O O Hf O O Hf Ba Ba Ba O Ba O O O", "tags": "11100011100110011011101000011110000000100010011110101111001111101011100022111121112122111221121122212221122111211111211112212211121212112211111211111111", "positions_angstrom": [[4.266, 1.237, 12.906], [0.153, 10.099, 12.735], [0.781, 6.131, 10.928], [5.177, 0.056, 6.747], [10.236, 8.836, 7.133], [8.065, 0.122, 8.446], [8.047, 4.335, 15.118], [1.255, 0.129, 10.384], [0.444, 7.045, 15.841], [1.141, 4.42, 7.526], [4.697, 5.555, 5.566], [1.476, 3.141, 11.481], [9.298, 0.579, 10.617], [2.021, 5.082, 5.162], [1.091, 3.98, 5.96], [3.669, 0.431, 10.032], [5.844, 0.825, 12.577], [6.965, 6.523, 6.71], [8.966, 9.906, 9.562], [4.767, 4.108, 9.196], [1.121, 6.291, 9.344], [5.476, 10.496, 8.31], [9.784, 6.725, 11.194], [4.266, 1.364, 6.348], [8.49, 2.088, 6.717], [3.159, 6.142, 5.692], [2.283, 10.496, 5.376], [5.134, 0.938, 9.612], [0.735, 4.556, 11.305], [2.028, 2.548, 10.086], [4.654, 6.034, 12.645], [9.384, 10.019, 6.337], [2.674, 8.983, 5.89], [4.204, 9.258, 6.468], [2.622, 1.268, 6.36], [8.585, 3.684, 6.374], [8.774, 4.814, 7.554], [2.877, 6.382, 7.279], [2.276, 1.03, 9.542], [6.706, 0.15, 6.141], [2.934, 7.616, 5.008], [1.292, 8.655, 6.722], [2.56, 3.264, 12.664], [8.154, 0.487, 6.868], [1.854, 2.555, 5.782], [8.265, 8.79, 10.509], [3.238, 4.668, 9.174], [4.614, 3.61, 14.194], [5.54, 4.716, 10.489], [9.471, 7.399, 6.94], [5.528, 6.129, 11.248], [7.084, 4.106, 5.783], [8.076, 6.662, 9.121], [0.158, 0.557, 11.492], [6.058, 0.838, 10.924], [4.471, 7.252, 10.646], [10.009, 3.853, 5.527], [5.543, 4.683, 7.93], [1.998, 6.803, 11.747], [7.066, 6.651, 11.513], [8.332, 7.183, 10.61], [3.626, 8.352, 13.119], [3.578, 2.485, 13.722], [2.164, 1.002, 7.92], [3.546, 7.205, 12.055], [2.068, 5.464, 8.343], [0.352, 2.098, 12.045], [4.937, 2.506, 9.176], [2.625, 1.847, 14.895], [8.352, 6.4, 7.572], [6.032, 5.204, 6.456], [10.206, 9.215, 8.714], [9.342, 3.328, 21.178], [1.836, 10.189, 20.559], [9.92, 1.792, 19.326], [7.766, 8.793, 19.127], [6.298, 9.905, 13.161], [4.484, 9.593, 15.845], [3.278, 8.589, 21.008], [0.722, 6.007, 14.701], [9.58, 3.685, 17.287], [8.853, 8.515, 17.358], [9.92, 8.672, 22.823], [5.924, 3.696, 20.013], [1.867, 1.594, 22.484], [3.048, 1.552, 20.821], [6.02, 0.226, 16.816], [4.958, 5.709, 19.743], [6.386, 3.116, 15.026], [4.096, 3.371, 20.974], [8.653, 1.41, 20.974], [0.711, 0.098, 18.647], [0.121, 8.584, 18.616], [6.777, 4.745, 21.719], [5.947, 10.409, 19.877], [2.172, 1.799, 19.011], [9.733, 7.022, 20.937], [7.179, 7.735, 22.749], [5.904, 6.609, 21.798], [2.214, 10.256, 17.241], [9.847, 10.164, 20.683], [1.471, 3.544, 20.685], [1.948, 8.64, 22.638], [6.657, 1.988, 20.596], [5.026, 1.832, 16.086], [0.593, 6.915, 22.398], [1.69, 6.804, 20.699], [4.528, 0.746, 18.438], [6.132, 7.327, 18.768], [2.414, 5.2, 18.879], [1.859, 5.02, 22.707], [3.178, 1.693, 17.086], [7.43, 6.918, 17.258], [4.692, 3.279, 18.466], [8.901, 1.73, 17.495], [5.445, 9.102, 18.166], [8.686, 5.232, 20.939], [2.486, 3.68, 16.946], [0.855, 3.469, 18.581], [9.953, 6.47, 17.084], [0.941, 6.774, 18.789], [2.99, 5.165, 20.999], [0.478, 3.377, 22.379], [4.605, 6.836, 17.25], [8.349, 8.532, 21.344], [9.862, 1.412, 22.666], [3.512, 8.606, 17.306], [10.303, 5.149, 19.346], [10.164, 8.434, 15.526], [7.346, 10.325, 21.342], [4.074, 4.849, 17.562], [9.883, 5.203, 22.719], [7.551, 4.441, 19.011], [5.363, 8.38, 20.561], [7.365, 6.78, 20.368], [2.886, 8.161, 19.132], [3.908, 6.756, 22.059], [4.274, 10.513, 21.246], [7.603, 1.654, 15.946], [7.399, 9.348, 16.137], [8.015, 5.006, 17.03], [7.255, 0.844, 18.419], [0.631, 1.832, 17.154], [0.654, 10.262, 22.272], [0.383, 3.612, 14.822], [2.066, 9.796, 14.334], [5.812, 7.742, 14.538], [1.837, 7.336, 16.758], [8.57, 10.419, 14.116], [9.616, 10.414, 17.304], [6.758, 1.971, 13.314], [6.0, 4.542, 16.606]]}, "run_times": ["melt and quench of 2 cells with the learned potential PET-MAD, 64 runs (152 atoms): 2,449 to 5,325 s each on 4 vCPUs (AMD EPYC, Intel Xeon).", "r²SCAN relaxation, 127 runs (152 atoms): 85 to 1,193 s each on 16 vCPUs (AMD EPYC, Intel Xeon).", "HSE06 single point, 4 runs (152 atoms): 328 to 542 s each on 16 vCPUs (AMD EPYC)."]}